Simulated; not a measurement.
{"formula": "Pb3Bi2S6", "space_group": "Cmcm", "property": "a first look at the mean thermal expansion and, from orthorhombic up, each axis's", "method": {"name": "quasi-harmonic phonons in a learned potential, starting from the crystal as relaxed in r²SCAN+rVV10", "program": "the learned potential PET-MAD", "settings": {"potential": "PET-MAD"}, "in_general": "The potential, not DFT, relaxes the crystal, whose phonons are calculated with it pulled and pushed. Grüneisen's relation gives the expansion, at the volume of 0 K. A potential's phonons can change erratically with strain. Which axis expands most is often wrong. The potential gives the forces and stresses. Our own scripts relax the crystal and take its compliance and force constants by finite differences, phonopy interpolates those, and the scripts sum over the modes.", "caveats": ["The real crystal has Pb and Bi mixed almost equally on two sites. This is an ordered model of it, with Bi on the one that it seems to prefer."]}, "caution": "Some of these results are doubtful; see the notes after them.", "structure": {"cell": {"a": 4.088, "b": 13.392, "c": 20.708}, "sites": [["Pb", "4c", 0, 0.1831, 0.25], ["Bi", "8f", 0, 0.084, 0.6332], ["Pb", "8f", 0, 0.3567, 0.5468], ["S", "4a", 0, 0, 0], ["S", "4c", 0, 0.8298, 0.25], ["S", "8f", 0, 0.2736, 0.1051], ["S", "8f", 0, 0.4505, 0.6644]], "relaxed_in": "r²SCAN+rVV10", "starting_structure": "a guess, made by exchanging Pb and Bi on two sites of an entry of the Crystallography Open Database"}, "values": {"mean_linear_thermal_expansion_at_300_K_by_a_learned_potential_in_10⁻⁶/K": null, "mean_linear_thermal_expansion_from_300_to_1000_K_by_a_learned_potential_in_10⁻⁶/K": null, "mean_Grüneisen_parameter_at_300_K_by_a_learned_potential": null, "thermal_pressure_coefficient_at_300_K_by_a_learned_potential_in_MPa/K": null, "Reuss_bulk_modulus_at_300_K_by_a_learned_potential_in_GPa": null, "heat_capacity_at_constant_pressure_at_300_K_by_a_learned_potential_in_J/(K·mol_of_atoms)": null, "thermal_expansion_along_a_at_300_K_by_a_learned_potential_in_10⁻⁶/K": null, "thermal_expansion_along_b_at_300_K_by_a_learned_potential_in_10⁻⁶/K": null, "thermal_expansion_along_c_at_300_K_by_a_learned_potential_in_10⁻⁶/K": null}, "notes_on_the_results": {"notes": ["Thermal expansion, quasi-harmonic to first order, in the learned potential PET-MAD, which learned r²SCAN: not settled, since on a structure that the potential relaxed and DFT didn't, the crystal's phonons, averaged over its pulls and pushes, have an imaginary mode of 24i cm⁻¹ at q = (0.28, 0.81, 0.12), which has 88% of its kinetic energy on Pb. It may be unstable, or turn so under a slight strain, but a potential can also invent such a mode. Here q is in the reciprocal axes of the conventional cell."]}, "run_times": {"this_calculation": ["The learned potential PET-MAD, relaxation (22 atoms): 17 s on 4 vCPUs (AMD EPYC).", "The learned potential PET-MAD, relaxation, and quasi-harmonic phonons in supercells (22-atom unit cell): 7.6 min on 4 vCPUs (AMD EPYC).", "Together these used 31 vCPU-minutes."]}}